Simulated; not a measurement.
{"formula": "CdUO4", "space_group": "R-3m", "property": "large polarons", "method": {"name": "r²SCAN, by Fröhlich's model and Feynman's solution of it, from the band masses, the Born charges and the vibrations at Γ", "program": "dft", "known_error": "In our tests on six simple semiconductors and halides, the electrons' coupling lay within 20% of the value that follows from measurements in five (listed by Devreese, arXiv:cond-mat/0004497) and was half of it in CuCl (whose measured phonon we took from memory), and holes, edges of d or f bands and compounds of Pb, Bi or Po weren't tested."}, "notes": ["Spin–orbit coupling is left out. Where an edge is made of the levels of U, other than s levels, it can change that carrier's mass severalfold, and the other values change with the mass.", "Masses are in electron masses, at the polar phonons' energy from each band edge, and α is the Fröhlich coupling. The model leaves out short-range forces, which can trap a carrier whatever its α.", "Here k is in the reciprocal vectors of the cell that is given.", "The remaining notes are on the crystal's structure and ground state.", "A real form can lie above another if it is made at high pressure or temperature. DFT can also misrank two forms, as r²SCAN puts rutile above anatase, and hcp Co above bcc.", "Where empty 5f levels set the gap, that in r²SCAN can be far narrower than a hybrid functional's, and we haven't tested it against measurement.", "With spin–orbit coupling a gap in r²SCAN is usually too narrow, so it needn't be nearer the real one than the gap without."], "caution": "Some of these results are doubtful; see the notes after them.", "values": {"electron_frohlich_coupling": 3.79, "electron_polaron_binding_meV": 264, "electron_polaron_mass_m_e": 17, "hole_frohlich_coupling": 2.16, "hole_polaron_binding_meV": 145, "hole_polaron_mass_m_e": 2.6, "mean_longitudinal_polar_phonon_meV": 65}, "structure": {"cell": {"a": 3.851, "c": 17.637}, "sites": [["Cd", "3a", 0, 0, 0], ["U", "3b", 0, 0, 0.5], ["O", "6c", 0, 0, 0.1378], ["O", "6c", 0, 0, 0.3872]], "relaxed_in": "r²SCAN", "starting_structure": "a measured one from the Crystallography Open Database"}, "ground_state": {"method": "r²SCAN", "program": "dft", "energy_above_hull_meV_per_atom": 17, "magnetic_order": "none"}, "notes_on_the_results": {"notes": ["Those differ slightly, which adds to the error of any difference between the runs, and can by itself fail a check.", "ε∞ is 6.38 and ε₀ is 21.6, and 1/ε∞ − 1/ε₀, as a mean over directions, is 0.111. The longitudinal polar modes that screen most lie between 42 and 84 meV.", "Electrons, at the zone-boundary point k = (0, 0.5, 1): the conductivity mass is 3.9, and α uses ⟨√m⟩² = 5.2. Summed over the polar modes, α is 3.79, and with a mean phonon of 66 meV the length √(ħ/2mω) is 3.3 Å. The polaron is bound by 264 meV, and its mass is 17. With the band's anisotropy, the coupling adds to the polaron's mass, to first order, as α = 5.39 would in a round band. By direction and band, the masses run from about 2.2 to 350 or more, so one mass stands for them only roughly. So heavy a carrier, with so short a length, may really be a small polaron, which this model doesn't describe. Many carriers would lie further from the edge than the band was followed, so the conductivity mass and the polaron's mass are rough.", "Holes, at a point near k = (0, 0.26, 0.32): the conductivity mass is 1.6, and α uses ⟨√m⟩² = 1.8. Summed over the polar modes, α is 2.16, and with a mean phonon of 65 meV the length √(ħ/2mω) is 5.7 Å. That is only a few atomic spacings, so the model's values are rough, and the carrier may well trap itself and hop. The polaron is bound by 145 meV, and its mass is 2.6. With the band's anisotropy, the coupling adds to the polaron's mass, to first order, as α = 2.50 would in a round band. By direction and band, the masses run from about 0.78 to 3.6 or more, so one mass stands for them only roughly.", "Each band within 0.12 eV of an edge is calculated out to 0.4 Å⁻¹ from it, and interpolated smoothly between the calculated directions. The conductivity mass is from the carriers' mean squared speed in those bands, by Boltzmann's weights. Their kT is set to two fifths of the phonons' energy, so that a parabolic band's current would be carried at that energy.", "For the coupling and the range of masses, a band is taken as a parabola in each direction, which understates α and the polaron's mass where it flattens further out. Where it doesn't reach the phonons' energy, the parabola is fitted where it comes nearest to that, and is rough. In the coupling, a split-off band counts by its Boltzmann factor at 300 K, or is left out if it's over 0.04 eV away and flat in some direction. A polaron's mass is the conductivity mass times the factor that Feynman's whole solution gives for the ellipsoid that best fits its band.", "The remaining notes are on the crystal's structure and ground state.", "The crystal lies 17 meV per atom above another structure of this formula, a measured one (COD 1539975) in space group Cmmm."]}, "run_times": {"this_property": ["r²SCAN DFPT Γ-point phonons, permittivity and Born charges with their ground state (6 atoms, 196 k-points, 256-point k-mesh for the field's response in a reduced basis, 672-point k-mesh for the sum of the electric susceptibility): 3.1 min on 16 vCPUs (Intel Xeon).", "r²SCAN single point with band energies, 2 runs (6 atoms, 108 k-points): 11 s (bands at 98 k-points) and 14 s (bands at 197 k-points) on 4 vCPUs (Intel Xeon).", "r²SCAN single point with band energies (6 atoms, 108 k-points, bands at 169 k-points): 8 s on 4 vCPUs (Intel Xeon).", "Together these used 52 vCPU-minutes."]}}